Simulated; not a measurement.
{"formula": "RbK2AgF4", "space_group": "Cmcm", "property": "Bader charges", "method": {"name": "r²SCAN, with Bader's analysis of the density", "program": "our DFT code", "known_error": "In our tests on over 100 crystals, our DFT code's and VASP's mean charges of an element differed by 0.01 e in the median, and by about 0.3 e at most, in perchlorates, where our DFT code's match a calculation with all the electrons."}, "notes": ["Sites are numbered by element in the order of the structure's list, and are given only where an element's atoms differ by 0.05 e or more.", "A Bader charge is not an oxidation state: in a salt it's usually smaller, and in an alloy it also counts how the atoms share the space.", "Our own script averages the atoms' charges, and gives any maximum of the density on a bond between two like atoms of a non-metal or metalloid to those atoms.", "The remaining notes are on the crystal's structure and ground state.", "r²SCAN puts Cu's and Ag's filled d levels too high, so such a compound's gap is typically 1 to 2 eV too narrow, and can close."], "structure": {"cell": {"a": 3.806, "b": 12.881, "c": 12.827}, "sites": [["Rb", "4c", 0, 0.1279, 0.25], ["K", "8f", 0, 0.3722, 0.0426], ["Ag", "4c", 0, 0.865, 0.25], ["F", "4a", 0, 0, 0], ["F", "4c", 0, 0.4649, 0.25], ["F", "8f", 0, 0.2585, 0.6222]], "relaxed_in": "r²SCAN", "starting_structure": "a calculated one from the Alexandria database"}, "values": {"mean_charges_e": {"Rb": 0.89, "K": 0.87, "Ag": 0.69, "F": -0.83}, "charges_of_unlike_sites_e": {"F1": -0.87, "F2": -0.79, "F3": -0.83}, "mean_basin_volumes_Å3": {"Rb": 26.5, "K": 19.3, "Ag": 20.6, "F": 17.7}}, "ground_state": {"method": "r²SCAN", "program": "our DFT code", "energy_above_hull_meV_per_atom": 58, "magnetic_order": "none"}, "run_times": {"this_property": ["Our DFT code, r²SCAN single point with Bader charges (16 atoms, 180 k-points): 47 s on 4 vCPUs (Intel Xeon)."]}}